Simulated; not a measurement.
{"title": "Dissociative adsorption, on bare GaAs(110): Si₂Cl₆ dissociates at its bond to SiCl₃", "sort": "dissociative adsorption", "process": "Steps of this sort occur in chemical vapour and atomic layer deposition. These molecules and this surface are one of many combinations that were calculated for comparison, and need not be a working process.", "equation": "Si₂Cl₆ → SiCl₃* + SiCl₃*", "notation": "A star marks what is bound to the surface. SiCl₃ is trichlorosilyl.", "surface": "bare GaAs(110)", "molecules": ["Si₂Cl₆, hexachlorodisilane (HCDS)"], "series": [{"series": "on several surfaces: Si₂Cl₆ dissociates at its bond to SiCl₃", "what_changes": "the surface", "here": "bare GaAs(110)"}], "method": {"slab": "The slab was cut from the bulk crystal, with 5 atomic layers and a bare, relaxed back. The lowest 2 are held. The cell has r²SCAN+rVV10's own lattice constants. For this record DFT relaxed all but the 24 held atoms of the slab's 60 (Ga₃₀As₃₀), in a periodic cell of 11.98 by 11.30 Å at 90° (1.35 nm²) that is 25 Å high.", "dft": "Plane-wave PAW DFT in our DFT code, with a cutoff of 510 eV (around which the plane waves fade out), a 2×2 mesh of k-points shifted from Γ by 0.5 and 0.5 of a step, Gaussian smearing of 0.01 eV and a dipole correction. Each gas is one molecule in a box, at the same cutoff. Structures were converged on r²SCAN+rVV10's own forces, to 0.03 eV/Å unless a doubt says otherwise, by our optimiser, in which a learned potential only chooses the next point. Each energy is then a single point with a search for lower electronic states, magnetic ones included. The values in HSE06-D3(BJ), rev-vdW-DF2, RPBE and ωB97M-V are such single points on r²SCAN+rVV10's structures, and not those methods' own minima or saddles. RPBE has no dispersion term, so can put a state that dispersion binds, as it does a large adsorbed molecule, far too high.", "search": "Paths were searched with the potential PET-MAD (PET-MAD-S 1.6, learned from r²SCAN without spin), with D3(BJ) added. From 2 choices of reacting atoms it relaxed 240 poses with the bonds half made, tried to climb from 36 of them to saddles, and drove the bonds from 78 other starts, and found 0 paths. The choices were of these sorts: with the molecule's Si brought to an As atom bonded to three Ga, and its Si to a Ga atom bonded to three As, across the bond between those; with the molecule's Si brought to an As atom bonded to four Ga, and its Si to a Ga atom bonded to three As, across the bond between those. A second learned potential made 84 further searches for saddles and relaxed 200 poses of the adsorbed gas. A path, or another reaction altogether, may exist.", "zero_point_terms": "They are harmonic, from the vibrations of 14 atoms at and around the reacting bonds, with all the others held. Each is for r²SCAN+rVV10's own states, and needn't suit a method whose value is between others."}, "known_errors": ["This sort of step missed our check against measurements. Against 2 measured activation energies of water's and methanol's sticking on Si(001), with zero-point terms added, r²SCAN+rVV10 was off by 0.45 eV on average (123% of their mean size), and too low in each. On the same structures the error was 0.27 eV (74%) in HSE06-D3(BJ), 0.33 eV (92%) in rev-vdW-DF2, 0.15 eV (40%) in RPBE. An apparent activation energy of sticking is only a rough measure of the saddle's energy from the gas. No precursor was checked.", "In 97 random steps of this kind, searched with one potential, a second search with twice the tries found a path more than 0.1 eV lower, or one with no barrier, in 16, where barriers averaged 0.9 eV. Three slower ones hadn't ended, and neither search can find a mechanism that wasn't among its routes.", "On our structures, mostly of non-metals, VASP's single points repeated 133 of r²SCAN+rVV10's barriers to 0.008 eV on average (1% of their mean size), and 159 reaction energies to 0.012 eV (1%). A finer k-mesh moved such values by under 0.01 eV on average (under 1%), and by 0.17 eV at most.", "Energies are electronic ones, extrapolated to no smearing, with no zero-point, thermal or entropy terms and no spin–orbit coupling. They hold for this slab and coverage, and the slab's size wasn't varied for this case."], "reacting_bonds": {"where_the_product's_search_began": "with the molecule's Si brought to an As atom bonded to three Ga, and its Si to a Ga atom bonded to three As, across the bond between those", "bonds_to_form": ["Si61–As60", "Si63–Ga50"], "bonds_to_break": ["Si61–Si63"], "bonds_free_to_break_or_stay": ["As60–Ga50"]}, "outcome": "No path for this step was found, so the barrier is unknown. One search ended thus: “The search with the potential found no path.” The product is the lowest that a separate search with the potential found, relaxed by DFT.", "values": [{"quantity": "barrier", "definition": "No path was found.", "eV": null}, {"quantity": "reaction energy", "definition": "The energy of the surface after the step less that of the reactants apart. It's negative where the step releases energy.", "eV": {"r²SCAN+rVV10": -1.36, "HSE06-D3(BJ)": -1.85, "rev-vdW-DF2": -1.17, "RPBE": 0.41, "ωB97M-V": -1.61}, "agreement": "The slab's 4 methods with dispersion agree on the sign, and span 0.68 eV, or 50% of r²SCAN+rVV10's value. RPBE, without dispersion, has the opposite sign to r²SCAN+rVV10.", "zero_point_term_to_add_eV": {"r²SCAN+rVV10": 0.01}}], "states": {"about": "All of these are r²SCAN+rVV10's, unless a key names another method. An atom's number is its place in the cell, and a bonded neighbour is any atom within about 1.3 times the sum of the covalent radii, which at a saddle can be a mere contact. Energies count from the surface before the step, with any arriving gas far away. A slab's gap and edges are those of the whole thin slab at its k-points, surface states and underside included, so they aren't the material's own. Those points omit Γ, so they can overstate even the slab's gap, and serve only to compare states. Where a molecule has no bound empty level, its LUMO is a state of its box. The dipole is the whole cell's, and is positive where its positive end is on top.", "in_order": [{"state": "the surface before the step", "is": "a minimum", "lengths_Å": {"As60–Ga50": 2.42}, "bonded_neighbours_Å": {"Ga50": "As44 2.41, As60 2.42, As56 2.42", "As60": "Ga50 2.42, Ga54 2.42, Ga37 2.47"}, "bader_charges_e": {"Ga50": 0.68, "As60": -0.63}, "gap_eV": {"r²SCAN+rVV10": 1.69, "HSE06-D3(BJ)": 2.03}, "band_edges_from_the_vacuum_eV": {"r²SCAN+rVV10": {"highest_filled": -5.54, "lowest_empty": -3.85}, "HSE06-D3(BJ)": {"highest_filled": -5.7, "lowest_empty": -3.67}}, "dipole_e_Å": 0.0}, {"state": "the arriving gas", "is": "a molecule of Si₂Cl₆", "lengths_Å": {"Si61–Si63": 2.33}, "bonded_neighbours_Å": {"Si61": "Cl67 2.03, Cl66 2.03, Cl68 2.03, Si63 2.33", "Si63": "Cl62 2.03, Cl65 2.03, Cl64 2.03, Si61 2.33"}, "bader_charges_e": {"Si61": 2.27, "Si63": 2.27}, "homo_lumo_gap_eV": {"r²SCAN+rVV10": 6.07, "HSE06-D3(BJ)": 6.81}}, {"state": "the surface after the step", "is": "a minimum", "energy_eV": -1.36, "lengths_Å": {"Si61–As60": 2.33, "Si63–Ga50": 2.43, "Si61–Si63": 4.8, "As60–Ga50": 2.58}, "bonded_neighbours_Å": {"Ga50": "Si63 2.43, As56 2.44, As44 2.46, As60 2.58", "As60": "Si61 2.33, Ga54 2.48, Ga37 2.52, Ga50 2.58", "Si61": "Cl68 2.03, Cl66 2.05, Cl67 2.07, As60 2.33", "Si63": "Cl64 2.05, Cl62 2.06, Cl65 2.13, Ga50 2.43"}, "bader_charges_e": {"Ga50": 0.65, "As60": -0.82, "Si61": 2.48, "Si63": 1.99, "sum over the atoms from the gas": -0.11}, "gap_eV": {"r²SCAN+rVV10": 1.71, "HSE06-D3(BJ)": 2.06}, "band_edges_from_the_vacuum_eV": {"r²SCAN+rVV10": {"highest_filled": -5.7, "lowest_empty": -3.99}, "HSE06-D3(BJ)": {"highest_filled": -5.92, "lowest_empty": -3.86}}, "dipole_e_Å": -0.13}]}, "structures": {"about": "Positions in Å of the reacting groups and the atoms that hold them, with the vacuum along +z. The slab is periodic in its plane, so two bonded atoms may be printed a cell apart. The minima and saddles are r²SCAN+rVV10's.", "the surface before the step": "Ga37 2.00 8.44 12.30; As44 3.99 4.21 12.23; Ga50 3.99 6.05 13.79; Ga54 0.00 6.05 13.79; As56 5.99 7.23 14.46; As60 2.00 7.23 14.46", "the surface after the step": "Ga37 2.01 8.49 12.18; As44 4.02 4.26 12.29; Ga50 4.29 5.70 14.26; Ga54 -0.20 5.95 13.83; As56 6.02 7.42 14.39; As60 2.03 6.95 14.18; Si61 1.80 8.34 16.03; Cl62 4.89 6.25 17.81; Si63 4.99 4.77 16.39; Cl64 4.22 3.09 17.29; Cl65 7.08 4.43 16.21; Cl66 3.48 9.48 16.29; Cl67 0.21 9.68 15.97; Cl68 1.45 7.23 17.69"}, "run_times": ["search for the step's paths with the learned potential PET-MAD and D3(BJ), 2 runs (68 atoms): 5,708 to 5,724 s each on 16 vCPUs (AMD EPYC, Intel Xeon).", "first guesses at the step's saddles with the learned potential PET-MAD and D3(BJ), 2 runs (68 atoms): 148 to 162 s each on 16 vCPUs (Intel Xeon).", "searches for saddles and their ends with a learned potential, and not DFT, 4 runs (68 atoms): 14 to 429 s each on one shared H100.", "relaxations with a learned potential, and not DFT, 3 runs (68 atoms): 13 to 50 s each on one shared H100.", "checks of the proposed structures with the learned potential PET-MAD and D3(BJ), 3 runs (68 atoms): 11 to 45 s each on 8 vCPUs (AMD EPYC, Intel Xeon).", "search for the lowest product with the learned potential PET-MAD and D3(BJ) (68 atoms): 157 s on 16 vCPUs (AMD EPYC).", "r²SCAN+rVV10 relaxation in our DFT code, with the learned potential PET-MAD choosing the steps, 2 runs (60 to 68 atoms): 158 to 188 s each on 16 vCPUs (Intel Xeon).", "r²SCAN+rVV10 single point in our DFT code, with a search for lower electronic states, 2 runs (60 to 68 atoms): 144 to 209 s each on 16 vCPUs (Intel Xeon).", "r²SCAN+rVV10 relaxation of a molecule in our DFT code, with the learned potential PET-MAD choosing the steps (8 atoms): 21 s on 8 vCPUs (AMD EPYC).", "r²SCAN+rVV10 single point of a molecule in our DFT code, with a search for lower electronic states (8 atoms): 29 s on 8 vCPUs (AMD EPYC).", "rev-vdW-DF2 single point of a molecule in our DFT code, with a search for lower electronic states (8 atoms): 17 s on 8 vCPUs (AMD EPYC).", "RPBE single point of a molecule in our DFT code, with a search for lower electronic states (8 atoms): 11 s on 8 vCPUs (AMD EPYC).", "HSE06-D3(BJ) single point of a molecule in our DFT code, with a search for lower electronic states (8 atoms): 14 s on one H200.", "ωB97M-V single point of a molecule in our DFT code, with a search for lower electronic states (8 atoms): 13 s on one H200.", "rev-vdW-DF2 single point in our DFT code, with a search for lower electronic states, 2 runs (60 to 68 atoms): 93 to 155 s each on 16 vCPUs (Intel Xeon).", "RPBE single point in our DFT code, with a search for lower electronic states, 2 runs (60 to 68 atoms): 114 to 136 s each on 16 vCPUs (AMD EPYC 9755, Intel Xeon).", "HSE06-D3(BJ) single point in our DFT code, with a search for lower electronic states, 2 runs (60 to 68 atoms): 21 to 23 s each on one H100.", "ωB97M-V single point in our DFT code, with a search for lower electronic states, 2 runs (60 to 68 atoms): 54 to 57 s each on one H100.", "r²SCAN+rVV10 force constants by finite differences in our DFT code, 2 runs (60 to 68 atoms): 921 to 2,147 s each on 16 vCPUs (AMD EPYC 9755).", "r²SCAN+rVV10 force constants by finite differences in our DFT code (8 atoms): 207 s on 8 vCPUs (AMD EPYC)."]}